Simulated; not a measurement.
{"formula": "Pa2CH2", "space_group": "P-3m1", "property": "optical response and colour of a metal", "method": {"name": "r²SCAN", "program": "dft", "known_error": "In our tests on 21 metals, its reflectance near 633 nm missed the measured one by 4 percentage points in the median, but by 19 to 28 in copper, TiN and AuAl₂, and in an earlier test by 38 in VN."}, "notes": ["The spectrum is that of independent particles, without local fields or spin–orbit coupling. The free electrons' damping isn't calculated, but taken as 0.1 eV. The transitions between bands are smeared by 0.1 eV, and their lifetimes, which would smooth peaks and dips, are left out.", "A reflectance is a flat surface's at normal incidence, and the colour is that of its mirror reflection in daylight. They and ε are means over polarisations. The film is free-standing and has that mean ε, and the sunlight is AM1.5G. The sphere is far smaller than the wavelength, and a value for a range is a mean over photon energy. The dip is the lowest clear local minimum from 390 to 750 nm, and its place is only rough.", "Correlation, which makes the electrons of a narrow f band heavier, is left out, so the real plasma energies are probably lower. r²SCAN misplaces the f levels of Pa, so the transitions from or to them are unreliable.", "The lowest plasmon is taken as the first energy at which ε₁ rises through zero with an ε₂ under 2, or under 5 if that zero is sharp. The strongest peak of energy loss can lie far higher. Over 8 eV ε₁ often grazes zero, so the plasmon can be many eV wide, and another zero could have counted. Its energy hasn't been tested against measurement.", "The remaining notes are on the crystal's structure and ground state.", "Few compounds of Pa have been made, so a missing competing phase is likelier than usual.", "DFT can miss strong correlation in the 5f bands of protactinium, so the real states at the Fermi level may be quite different."], "structure": {"cell": {"a": 3.575, "c": 6.189}, "sites": [["Pa", "2d", "1/3", "2/3", 0.2279], ["C", "1a", 0, 0, 0], ["H", "2d", "1/3", "2/3", 0.6064]], "relaxed_in": "r²SCAN", "starting_structure": "a guess, made by putting other elements into another crystal's structure, and relaxing or resizing it with learned potentials"}, "values": {"unscreened_plasma_energy_of_free_electrons_eV": 2.64, "least_unscreened_plasma_energy_over_polarisations_eV": 2.59, "polarisation_of_plasmon_and_onset": "none, as they are those of the mean ε", "lowest_plasmon_eV": 16.78, "interband_onset_eV": null, "reflectance_percent": {"450 nm": 38, "550 nm": 37, "633 nm": 40, "650 nm": 41}, "permittivity_at_633_nm": {"ε1": 3.3, "ε2": 12}, "dip_in_reflectance": {"wavelength_nm": 510, "reflectance_percent": 36}, "interband_ε2": {"0.5 eV": 49, "0.75 eV": 35, "1 eV": 27, "1.25 eV": 18, "1.5 eV": 15, "2 eV": 11, "3 eV": 12, "5 eV": 5.4}, "colour_CIELAB": {"L*": 68, "a*": 3, "b*": 0, "C*": 3}, "sunlight_absorbed_by_an_opaque_piece_percent": 52, "daylight_through_a_10_nm_film_percent": 39, "width_of_hyperbolic_range_eV": 0.0, "absorption_of_a_small_sphere_in_water_um2_per_um3": {"400 to 700 nm": 14, "700 to 1350 nm": 8.0}, "mean_interband_ε2_from_800_to_2500_nm": 27}, "ground_state": {"method": "r²SCAN", "program": "dft", "energy_above_hull_meV_per_atom": 0, "magnetic_order": "none"}, "notes_on_the_results": {"notes": ["The free electrons' plasma energy is 2.64 eV (2.7 across c and 2.6 along c). The mean ε₁ first rises through zero at 1.34 eV, but with an ε₂ of 17 that is too damped to count as a plasmon. The lowest zero that is sharp, or has little loss, is the plasmon at 16.78 eV.", "Up to 8 eV, the mean ε₂ of the transitions between bands has local peaks of 14 at 3.4 eV and 8.2 at 6.1 eV. It is already over 1 at 0.3 eV, the lowest energy that is looked at, so no onset is given. A clear window, in which it stays under 1 just above the plasmon, is looked for only where the plasmon lies under 5 eV.", "Between 0.5 and 5 eV, a small sphere of it in water absorbs with its most prominent peak at 4.62 eV, where its cross-section for each volume is 65 μm² per μm³ and ε is −1.4 + 5.7i for the polarisation that absorbs most. The sphere's plasmon needs ε₁ near −3.5 and a small ε₂.", "From 6.92 eV to 8 eV, the highest that is looked at, ε₁ is negative for one polarisation and positive for another, and that is the widest of several such stretches. But to count as hyperbolic it has to be larger in size than ε₂ in both, and no such range is 0.05 eV wide. Within that stretch it comes nearest at 7.32 eV, where ε is −1.1 + 5.9i across c and 1.1 + 5.4i along c."]}, "run_times": {"this_property": ["r²SCAN single point with independent-particle optics (5 atoms, 1,029 k-points, 63 bands, k·p interpolation between the k-points): 36 s on 4 vCPUs (Intel Xeon)."]}}